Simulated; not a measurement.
{"formula": "Ti4SnC2As", "space_group": "P-6m2", "property": "orbital make-up of the electronic states", "method": {"name": "r²SCAN, with Löwdin's projections of the states", "program": "our DFT code", "known_error": "In our tests on 61 crystals, our DFT code and VASP agreed within 0.05 eV on a centre and 1 point on a share nine times in ten, but another choice of orbitals often changes a share by 10 to 60% of itself, and typically moves a centre by 0.1 eV, or by 0.3 for an early metal's d and 0.7 for a metal's p."}, "notes": ["Our DFT code projects the states on free atoms' orbitals, made orthogonal by Löwdin's method, and our own script averages over energy, so counts and shares are approximate.", "A shell's centre is the mean energy of the middle 80% of its filled states, over all its element's atoms, and its marks are the means around their 10% and 90% points. Its count includes its share of the bonds, so a formally empty shell has one too.", "Energies are from the Fermi level, and states are counted down to −17 eV. A shell may have gaps between its marks, so its centre is a mean and needn't be a level. Weight in a distant band can pull a mark far out, and the centre too.", "Densities of states are of both spins, and are converged to about 5%, except beside narrow peaks and in dips. Those at the Fermi level are averaged over about 0.1 eV, so beside a steep edge they take in its tail.", "The rest of the states lies in shells that aren't named, such as most elements' outer s, or in no orbital, as between the atoms. Most metals' empty p shells aren't projected on, so their neighbours' counts and shares take in part of that weight.", "These states are calculated without spin–orbit coupling, which would split Sn 5p."], "structure": {"cell": {"a": 3.189, "c": 12.791}, "sites": [["Ti", "2g", 0, 0, 0.3566], ["Ti", "2h", "1/3", "2/3", 0.1812], ["Sn", "1a", 0, 0, 0], ["C", "2i", "2/3", "1/3", 0.2668], ["As", "1d", "1/3", "2/3", 0.5]], "relaxed_in": "r²SCAN", "starting_structure": "a calculated one from the Open Quantum Materials Database"}, "values": {"filled_shells": {"Ti 3d": {"electrons_per_atom": 2.9, "centre_eV": -2.55, "lower_mark_eV": null, "upper_mark_eV": -0.4}, "Sn 5s": {"electrons_per_atom": 1.5, "centre_eV": -7.72, "lower_mark_eV": -10.5, "upper_mark_eV": -3.3}, "Sn 5p": {"electrons_per_atom": 2.9, "centre_eV": null, "lower_mark_eV": null, "upper_mark_eV": -1.5}, "C 2p": {"electrons_per_atom": 3.4, "centre_eV": -3.5, "lower_mark_eV": -5.0, "upper_mark_eV": -2.5}, "As 4s": {"electrons_per_atom": 1.6, "centre_eV": -11.27, "lower_mark_eV": -12.9, "upper_mark_eV": -8.2}, "As 4p": {"electrons_per_atom": 3.7, "centre_eV": -3.4, "lower_mark_eV": -5.9, "upper_mark_eV": -0.8}}, "states_at_the_fermi_level_per_eV_per_atom": 0.29, "mean_states_per_eV_per_atom_in_ranges_from_the_fermi_level": {"−1.5 to 0 eV": 0.39, "−0.3 to 0 eV": 0.37, "0 to 0.3 eV": 0.35, "0 to 1.5 eV": 0.56}, "shares_at_the_fermi_level_percent": {"Ti 3d": 83, "As 4p": 8, "Sn 5p": 3, "C 2p": 2, "the rest": 3}, "states_at_the_fermi_level_per_eV_per_atom_of_its_element": {"Ti 3d": 0.49, "Sn 5s": 0.01, "Sn 5p": 0.078, "C 2p": 0.022, "As 4s": 0.002, "As 4p": 0.19}}, "ground_state": {"method": "r²SCAN", "program": "our DFT code", "energy_above_hull_meV_per_atom": 20, "magnetic_order": "none"}, "notes_on_the_results": {"notes": ["Part of Sn 5p lies far down, among the s bands, which pull its lower mark down to −8.1 eV, and can pull its centre too, which comes out at −3.46 eV, so neither is given as a value.", "Part of Ti 3d lies far down, among the s bands, which pull its lower mark down to −7.0 eV, so that isn't given as a value.", "Within 1.5 eV of the Fermi level the density of states, per eV and atom and averaged over about 0.1 eV, is highest (0.81) at +1.35 eV. Within 1.5 eV of the Fermi level it is lowest (0.24) at −1.40 eV."]}, "run_times": {"this_property": ["Our DFT code, r²SCAN single point with density of states (8 atoms, 507 k-points, 3,456-point k-mesh for the density of states): 52 s on 4 vCPUs (AMD EPYC)."]}}